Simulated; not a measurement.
{"formula": "Hf2RhGa3", "space_group": "P6_3/mmc", "property": "relaxed structure and formation energy", "method": {"name": "r²SCAN", "program": "dft", "known_error": "On alloys and other crystals with few anions or none in our tests, it missed measured formation enthalpies by 0.05 eV per atom and volumes by 1.5% on average. Its competing phases and elements may have used any of our builds. Put on one zero, their energies agreed within 0.13 meV per atom in nine of ten, but about one magnetic run in fifty ended in another state."}, "notes": ["A learned potential took the relaxation's first steps, and DFT finished it. No distortion of lower symmetry was looked for, except any that an order of spins or orbitals brings, so the crystal may be unstable against one.", "The values with spin–orbit coupling rest on a further run, with no atom moved. All the others leave it out.", "The hull is built from a list of measured and predicted phases of these elements, in the same method. Most of those were relaxed by a learned potential and then loosely by DFT, which in a few left the potential's cell as it was.", "In our tests the cohesive energies of 22 transition metals missed by 0.4 eV per atom on average, and a compound carries its elements' errors in proportion.", "A label such as Ga1 counts that element's sites, in the structure's order.", "The formation energy is relative to hcp Hf, fcc Rh and α-Ga.", "Our list of phases has no other structure of this formula, so none was compared."], "caution": "Some of these results are doubtful; see the notes after them.", "structure": {"cell": {"a": 4.405, "c": 11.968}, "sites": [["Hf", "4e", 0, 0, 0.1291], ["Rh", "2c", "1/3", "2/3", 0.25], ["Ga", "2d", "1/3", "2/3", 0.75], ["Ga", "4f", "1/3", "2/3", 0.0218]], "relaxed_in": "r²SCAN", "before_relaxation": {"source": "a calculated one from the Alexandria database", "space_group": "P6_3/mmc", "cell": {"a": 4.445, "c": 12.021}, "sites": [["Hf", "4e", 0, 0, 0.1293], ["Rh", "2c", "1/3", "2/3", 0.25], ["Ga", "2d", "1/3", "2/3", 0.75], ["Ga", "4f", "1/3", "2/3", 0.0219]]}}, "values": {"formation_energy_eV_per_atom": -0.659, "energy_above_hull_meV_per_atom": 47, "cohesive_energy_eV_per_atom": 5.11, "band_gap_eV": 0.0, "states_at_fermi_level_per_eV_per_atom": 0.3, "unenhanced_sommerfeld_coefficient_mJ_per_K2_per_mol_of_atoms": 0.71, "density_g_per_cm3": 11.05, "volume_Å3_per_atom": 16.76, "magnetic_order": "none", "formation_energy_with_spin_orbit_eV_per_atom": -0.658, "band_gap_with_spin_orbit_eV": 0.0, "states_at_fermi_level_with_spin_orbit_per_eV_per_atom": 0.3, "dimensions_of_bonding": 3, "is_polar": false, "nearest_neighbours_Å": {"Rh–Ga": 2.54, "Ga–Ga": 2.6, "Hf–Ga": 2.85}, "neighbours": {"Hf": "9 Ga (3 at 2.85, 3 at 2.93 and 3 at 3.12 Å), 2 Hf at 2.89 and 3.09 Å and 3 Rh at 2.93 Å", "Rh": "5 Ga (3 at 2.54 and 2 at 2.73 Å) and 6 Hf at 2.93 Å", "Ga1": "3 Rh at 2.54 Å, 6 Hf at 2.93 Å and 2 Ga at 3.25 Å", "Ga2": "4 Ga (3 at 2.60 and 1 at 3.25 Å), 1 Rh at 2.73 Å and 6 Hf (3 at 2.85 and 3 at 3.12 Å)"}, "lowest_mixture_of_other_formulas": [{"formula": "HfRhGa2", "space_group": "I4mm", "share_of_atoms": 0.667, "formation_energy_eV_per_atom": -0.757, "structure_is_from": "Alexandria"}, {"formula": "HfGa", "space_group": "I4_1/amd", "share_of_atoms": 0.333, "formation_energy_eV_per_atom": -0.604, "structure_is_by_analogy": true}], "energy_above_that_mixture_meV_per_atom": 47}, "notes_on_the_results": {"notes": ["The states at the Fermi level are averaged over about 0.1 eV. Its bands overlap so little that this average may be what gives it most of them, so they and the Sommerfeld coefficient are only rough.", "The HfGa in the mixture lies 29 meV per atom below a measured form, which is in space group Pbcm (COD 1522450).", "No lower state came from starting with parallel or opposed spins.", "It has no gap, as the valence and conduction bands overlap, by at least 0.19 eV.", "With spin–orbit coupling it has no gap, as the valence and conduction bands overlap by at least 0.20 eV. Without it there is none, as they overlap by at least 0.19 eV. The two overlaps come from different k-points, so a change in them needn't all be the coupling's."]}, "run_times": {"relaxation_and_ground_state": ["The learned potential PET-MAD, first guess at the structure, which DFT may not use (12 atoms): 12 s on 4 vCPUs (AMD EPYC).", "r²SCAN single point, 9 runs (12 atoms): from 10 s (192 k-points, light settings) to 38 s (192 k-points, spin-polarised, light settings) on 4 vCPUs (Intel Xeon), summing to 3.7 min.", "r²SCAN single point, 2 runs (24 atoms, 96 k-points, spin-polarised, light settings): 28 to 33 s each on 16 vCPUs (Intel Xeon).", "r²SCAN relaxation (12 atoms, 243 k-points, 6 steps): 6 s on 16 vCPUs (Intel Xeon).", "r²SCAN single point with band energies, 2 runs (12 atoms, 324 k-points): 13 s (bands at 120 k-points) and 43 s (bands at 307 k-points) on 16 vCPUs (Intel Xeon).", "r²SCAN single point with band energies, 2 runs (12 atoms, 324 k-points): 23 s (bands at 24 k-points) and 34 s (bands at 54 k-points) on 4 vCPUs (Intel Xeon).", "r²SCAN single point with density of states (12 atoms, 147 k-points, 1,176-point k-mesh for the density of states): 27 s on 4 vCPUs (Intel Xeon).", "r²SCAN+SOC single point with density of states (12 atoms, 147 k-points, 1,176-point k-mesh for the density of states): 43 s on 16 vCPUs (Intel Xeon).", "r²SCAN+SOC single point with band energies (12 atoms, 147 k-points, bands at 12 k-points): 15 s on 16 vCPUs (Intel Xeon).", "Together these used 70 vCPU-minutes."]}}